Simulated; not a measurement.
{"formula": "Ag3PtF7", "space_group": "Cm", "property": "large polarons", "method": {"name": "r²SCAN, by Fröhlich's model and Feynman's solution of it, from the band masses, the Born charges and the vibrations at Γ", "program": "dft", "known_error": "In our tests on six simple semiconductors and halides, the electrons' coupling lay within 20% of the value that follows from measurements in five (listed by Devreese, arXiv:cond-mat/0004497) and was half of it in CuCl (whose measured phonon we took from memory), and holes, edges of d or f bands and compounds of Pb, Bi or Po weren't tested."}, "notes": ["Spin–orbit coupling is left out. Where an edge is made of the levels of Pt, other than s levels, it can change that carrier's mass severalfold, and the other values change with the mass.", "Masses are in electron masses, at the polar phonons' energy from each band edge, and α is the Fröhlich coupling. The model leaves out short-range forces, which can trap a carrier whatever its α.", "Here k is in the reciprocal vectors of the cell that is given.", "The remaining notes are on the crystal's structure and ground state.", "r²SCAN puts Cu's and Ag's filled d levels too high, so such a compound's gap is typically 1 to 2 eV too narrow, and can close."], "caution": "Some of these results are doubtful; see the notes after them.", "values": {"electron_frohlich_coupling": 3.63, "electron_polaron_binding_meV": 73, "electron_polaron_mass_m_e": 1.4, "hole_frohlich_coupling": 15.1, "hole_polaron_binding_meV": null, "hole_polaron_mass_m_e": null, "mean_longitudinal_polar_phonon_meV": 19}, "structure": {"cell": {"a": 8.013, "b": 7.73, "c": 5.826, "beta": 118.15}, "sites": [["Ag", "2a", 0, 0, 0], ["Ag", "4b", 0.0078, 0.2309, 0.4014], ["Pt", "2a", 0.5022, 0, 0.9139], ["F", "2a", -0.0004, 0, 0.6179], ["F", "2a", 0.3703, 0, 0.1242], ["F", "2a", 0.6438, 0, 0.7187], ["F", "4b", 0.1605, 0.3144, 0.1427], ["F", "4b", 0.347, 0.1829, 0.6854]], "relaxed_in": "r²SCAN", "starting_structure": "a calculated one from the Alexandria database"}, "ground_state": {"method": "r²SCAN", "program": "dft", "energy_above_hull_meV_per_atom": 22, "magnetic_order": "none"}, "notes_on_the_results": {"notes": ["ε∞ is 3.66 and ε₀ is 8.75, and 1/ε∞ − 1/ε₀, as a mean over directions, is 0.158. The longitudinal polar modes that screen most lie between 8 and 72 meV. One mean stands for them only roughly.", "Electrons, at Γ: the conductivity mass is 0.63, and α uses ⟨√m⟩² = 0.63. Summed over the polar modes, α is 3.63, and with a mean phonon of 19 meV the length √(ħ/2mω) is 17.9 Å. The polaron is bound by 72.8 meV, and its mass is 1.4.", "Holes, at a point near k = (0.4, 0.17, −0.48): the conductivity mass is 6.1, and α uses ⟨√m⟩² = 9.7. Summed over the polar modes, α is 15.08, and with a mean phonon of 18 meV the length √(ħ/2mω) is 4.6 Å. The polaron is bound by 496 meV, and its mass is 24000. With the band's anisotropy, the coupling is taken to add to the polaron's mass as α = 21.71 would in a round band. By direction and band, the masses run from about 2.6 to 68 or more, so one mass stands for them only roughly. The polaron's binding and mass count as no value, since so strongly coupled a carrier may well trap itself and hop, which a large polaron's model doesn't describe.", "With so narrow a calculated gap, ε∞ and a light band's mass can be far off, and the polarons' values with them.", "The remaining notes are on the crystal's structure and ground state.", "The crystal's relaxation moved far from the starting structure."]}, "run_times": {"this_property": ["r²SCAN DFPT Γ-point phonons, permittivity and Born charges with their ground state (11 atoms, 100 k-points, further k-points of its own for the field's response): 60 s on 16 vCPUs (AMD EPYC).", "r²SCAN single point with band energies, 2 runs (11 atoms, 60 k-points): 9 s (bands at 1 k-point) and 27 s (bands at 105 k-points) on 4 vCPUs (AMD EPYC).", "r²SCAN single point with band energies (11 atoms, 60 k-points, bands at 393 k-points): 23 s on 16 vCPUs (AMD EPYC).", "Together these used 25 vCPU-minutes."]}}